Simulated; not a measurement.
{"step": "Al(C2H5)3* → Al(C2H5)2* + C2H5*", "covered_by": "(EtCp)*, 5 in the cell, or 3.0 a nm²", "abbreviations": {"EtCp": "ethylcyclopentadienyl, C7H9"}, "face": "NiAl(110)", "about": "Part of a network of reactions for the thermal atomic layer deposition of NiAl on itself. The slab was cut from the crystal at rev-vdW-DF2's lattice (a = 2.881 Å), and is 6.2 Å thick, with its lowest 50% of atoms held and Al and Ni outermost. In rev-vdW-DF2 it had the lowest surface energy of 8 endings of 5 low-index faces that aren't polar, each in its smallest cell, at chemical potentials midway between those of the film's equilibria with its two neighbouring solids. In rev-vdW-DF2's tests of this slab with Cl, CO and an adatom, a finer k-mesh than the energies' moved an energy of adsorption by up to 0.02 eV (1.2%), a wider cell (where the site was the same) by 0.01 eV (1.1%), and more held layers by 0.04 eV (2.9%), where the percentages are of those energies' mean size.", "method": "Plane-wave PAW DFT in our DFT code. rev-vdW-DF2 made the structures and vibrations, from starts that learned potentials proposed, and r²SCAN+rVV10, optB88-vdW and RPBE are single points on those structures. optB88-vdW is close kin to rev-vdW-DF2, so their agreement shows little. RPBE has no dispersion, so it binds large fragments too weakly, to the slab and to each other. A star marks what is adsorbed. Energies are electronic, with no zero-point energy unless they say so. PET-MAD ran with D3 dispersion. The slab is Al56Ni56, with its lowest 56 atoms held, in a cell of 1.64 nm² by 27.5 Å, with a dipole correction. Its k-mesh is 2×2 shifted for structures and 3×3 for energies, which are extrapolated from a Gaussian smearing of 0.2 eV. Each energy had a search for lower electronic states. rev-vdW-DF2's also tested for a magnet, and the other methods have spin only where it found one. In a bond or a structure the slab's atoms are marked (s) and the layer's (l), and z is from the slab's highest atom under the layer alone. Atoms count as bonded within 1.22 times the sum of their covalent radii plus 0.1 Å, and hollows of different stacking aren't told apart. Wavenumbers are with the slab held still, so by the reduced mass the stretch of a bond to one of its atoms is too low, by up to about half where that atom is much the lighter. The layer is held still too, so the stretch of a heavy atom's bond to one of its light atoms can be several times too low. The layer's copies are spectators, and whatever the equation names is added to them. Every structure has that same count, which stay whole on the slab but are arranged anew, and its energy is taken against the layer alone, as its own search arranged it, which needn't be the lowest way. What is added can squeeze the spectators into the rest of a small cell, which can cost more than on a wide face at this coverage. Only a metal atom that is added, bare or in a complex, may bond to spectators, and not if one of its ligands is their like. Any other bond to one counts as another species, and so as another step. Whether such a layer would form, or last at a process's temperature, isn't tested here. Each reactant and product is at its lowest found, in a cell of its own with the whole layer. But Al(C2H5)3* was sought by landing the free molecule, so a lower form may lie behind a barrier. A path may pass through such a form, and the values still count from the given one.", "the_layer_alone_in_rev-vdW-DF2": {"copies_by_their_bonds": {"C to 1 Al; C to 1 Al and 1 Ni; C to 1 Ni (×3)": 1, "C to 1 Al; C to 1 Ni": 1, "C to 1 Al": 1, "C to 1 Al; C to 1 Al and 1 Ni (×2); C to 1 Ni (×2)": 1, "C to 1 Al (×2); C to 1 Ni": 1}}, "search": "The learned potential PET-MAD began 18 scans and 40 guesses with the bonds half made, tried tops in 96 further arrangements of the spectators, and refined the lowest. DFT tried 3 of its lowest paths, and a lower one may exist. Moves between sites, of the spectators too, are taken to be faster than the step.", "known_errors": ["Against 15 barriers of small molecules on Ru, Rh, Ir and NiAl, derived from measurements (three are those of functionals that match molecular beams, one of them RPBE), the mean absolute error was 0.41 eV (46% of the mean size) in rev-vdW-DF2, 0.50 (55%) in r²SCAN+rVV10, 0.35 (39%) in optB88-vdW and 0.16 (18%) in RPBE. On average rev-vdW-DF2 put the 7 from the gas 0.56 eV (77%) too low, the 5 splittings on the surface 0.29 eV (31%) too low and the 3 recombinations 0.28 eV (22%) too high. In rev-vdW-DF2, 29 differences between them of over 0.2 eV (0.87 on average) were 58% off, and 86% had the right sign. So rev-vdW-DF2 missed our pass mark (0.2 eV and 25%, with differences under 50% off and 85% right in sign). RPBE met it. Trends between faces are barely tested. No measured case had a halogen, a precursor or a large ligand, or was on Mo or a silicide.", "In all 26 whole reactions that were checked against tabulated enthalpies (of metal halides, carbonyls and RuO₄), all four methods put the way from the gaseous precursor to the film too far uphill, by a mean 1.6 to 1.9 eV a molecule (47% to 57% of the mean size). Their spread doesn't show this error, and how it's shared among the steps is unknown.", "That check is of clean faces. Among spectators only two values were checked, water's binding among O on Ru and CO's barrier to burning among O on Rh (with 0.44 of a layer, against the measured 0.5), and the mean absolute error was 0.18 eV (20% of the mean size) in rev-vdW-DF2, 0.33 (37%) in r²SCAN+rVV10, 0.18 (21%) in optB88-vdW and 0.27 (30%) in RPBE. These are too few for a pass.", "A lower arrangement may exist. A fragment that is no step's reactant has seldom had such a start.", "Of 161 random states and tops on covered faces, a search twice as long from another seed found one lower by over 0.1 eV for 29 (18%), by 1.12 eV at most, and only a higher one for 25. It found one for 1 of the 2 that had none.", "In 14 random cases with no spin in the narrower cells, VASP's r²SCAN+rVV10 gave the saddles' heights over their two ends within 0.008 eV of this program's on average (1.0% of their mean size), and 0.04 eV at worst."], "outcome": "The top is a saddle that was converged on DFT's forces, with a negative curvature along its mode. DFT relaxations from its two sides gave the structures before and after it. Those could stop at 0.05 eV/Å, so either may be a shelf and no true minimum.", "top_above_the_reactants_eV": {"covered": {"rev-vdW-DF2": 1.56, "r²SCAN+rVV10": 1.72, "optB88-vdW": 1.48, "RPBE": 1.36, "range": "0.36 eV, 24% of their mean size (0.24 eV without RPBE)"}, "clean": {"r²SCAN+rVV10": 0.19, "optB88-vdW": 0.27, "RPBE": 0.26}}, "top_above_the_free_molecule_eV": {"covered": {"rev-vdW-DF2": 0.44, "r²SCAN+rVV10": 0.59, "optB88-vdW": 0.05, "RPBE": 1.49, "range": "1.44 eV, 224% of their mean size (0.54 eV without RPBE)", "signs": "agree"}, "clean": {"r²SCAN+rVV10": -1.18, "RPBE": 0.42}}, "rise_of_the_top_from_the_clean_face_eV": {"r²SCAN+rVV10": 1.77, "optB88-vdW": 1.03, "RPBE": 1.07, "signs": "agree"}, "rates": {"about": "By transition-state theory, at kT/h over the highest in free energy of the top and the two sides, with no tunnelling, diffusion or count of equivalent paths. Where two fragments meet, a constant is per site, and is to be multiplied by both coverages. The adsorbate's atoms vibrate harmonically on a rigid slab, with imaginary modes and those under 50 cm⁻¹ raised to that, which understates the entropy of what is loosely bound. They leave out the layer's own vibrations and the entropy of its arrangements. The products apart have no energy here, so no rise to them is counted.", "°C": [200, 300, 400], "forward": {"rev-vdW-DF2_zero_point_change_to_the_top_eV": 0.01, "rev-vdW-DF2_prefactor_over_the_top_at_300_°C_per_s": "7.7e+10", "log10_rate_constant_per_s": {"rev-vdW-DF2": [-5.8, -2.9, -0.9], "r²SCAN+rVV10": [-7.5, -4.4, -2.1], "optB88-vdW": [-4.9, -2.2, -0.3], "RPBE": [-3.7, -1.2, 0.5], "range": [3.8, 3.2, 2.6], "range_without_RPBE": [2.6, 2.2, 1.8]}}, "from_the_gas": {"about": "Of an ideal gas that is trapped at every collision, and then either leaves or takes this step, on 15 sites a nm². It assumes a free way to where the path begins, which may be a ready hole in the layer, so the real chance may be orders of magnitude lower.", "collisions_per_site_and_s_at_10_Pa": [7600.0, 6900.0, 6300.0], "log10_chance_per_collision_if_the_way_in_is_free": {"rev-vdW-DF2": [-13.1, -12.1, -11.3], "r²SCAN+rVV10": [-14.6, -13.4, -12.4], "optB88-vdW": [-8.8, -8.6, -8.3], "RPBE": [-24.2, -21.2, -19.2], "range": [15.4, 12.6, 10.9], "range_without_RPBE": [5.8, 4.8, 4.1]}}}, "in_rev-vdW-DF2": {"apart": {"Al(C2H5)3*": "it lies clear of the slab; Al to a spectator's C"}, "along_the_path": {"before": {"eV_against_the_top_on_the_structures_mesh": -0.16, "parting_Al1–C9_Å": 2.19, "bonded": "Al to 1 Al and 2 Ni; C to 1 Ni"}, "top": {"eV_against_the_top_on_the_structures_mesh": 0.0, "parting_Al1–C9_Å": 2.36, "bonded": "Al to 2 Al and 2 Ni; C to 1 Ni"}, "after": {"eV_against_the_top_on_the_structures_mesh": -0.06, "parting_Al1–C9_Å": 2.88, "bonded": "Al to 2 Al and 2 Ni; C to 2 Ni; H to 1 Ni"}}, "at_the_top": {"bonds_to_the_slab_Å": {"Al1–Ni(s)": [2.42, 2.79], "Al1–Al(s)": [2.96, 3.11], "C9–Ni(s)": [2.16]}, "own_bonds_Å": {"Al1–C2": 2.04, "C2–C5": 1.54, "Al1–C9": 2.36, "C9–C12": 1.54, "Al1–C16": 2.02, "C16–C19": 1.53}, "bader_charge_e": 0.08, "bader_charges_e": {"Al1": 1.99, "C2": -0.65, "C5": 0.03, "C9": -0.46, "C12": 0.02, "C16": -0.64, "C19": 0.04}, "work_function_eV": {"the_layer_alone": 3.74, "with_it": 4.1}, "wavenumbers_cm-1": "41i 49 68 90 109 123 130 136 161 178 183 219 236 247 284 319 347 368 387 480 493 555 584 642 891 899 907 933 942 965 973 986 999 1157 1165 1169 1177 1215 1219 1342 1349 1356 1359 1389 1398 1430 1438 1442 1447 1450 1457 2546 2906 2907 2911 2916 2930 2947 2953 2955 2963 2971 2976 2993 2998 3013", "to_the_nearest_spectators_Å": ["H17–H(l) 1.86", "H15–H(l) 1.97", "H4–H(l) 2.19"], "structure_Å": "Al1 0.00 0.00 1.95; C2 1.23 -1.38 2.81; H3 2.23 -1.34 2.35; H4 0.84 -2.37 2.49; C5 1.39 -1.38 4.33; H6 1.84 -0.45 4.70; H7 2.04 -2.21 4.66; H8 0.43 -1.49 4.86; C9 -1.99 -1.25 1.78; H10 -2.28 -0.38 2.39; H11 -3.02 -1.49 1.38; C12 -1.67 -2.43 2.71; H13 -1.20 -2.11 3.64; H14 -2.60 -2.96 2.98; H15 -0.98 -3.16 2.26; C16 -0.66 1.54 3.07; H17 -0.44 2.48 2.54; H18 -1.77 1.49 3.04; C19 -0.20 1.67 4.53; H20 -0.60 2.58 5.01; H21 -0.51 0.81 5.14; H22 0.90 1.72 4.60; Al(s) -1.07 1.98 -0.20; Al(s) 1.34 -1.41 -0.28; Ni(s) -1.11 -0.64 -0.10; Ni(s) 1.17 1.04 -0.36; H(l) 0.58 4.02 2.35; H(l) -2.00 -4.83 2.00; H(l) 2.27 -3.91 1.90"}}, "notes": ["Al(C2H5)3* is bound differently on the clean face (Al to 2 Al and 2 Ni; C to 1 Al), so the two faces' values are of unlike states.", "Some of the clean face's values are from a cell of another width.", "In RPBE the reactant lies above the free molecule at this structure, so barriers and rates from that state mean little there."], "doubts": ["Some of these results are doubtful; see the notes after them."], "notes_on_the_results": {"doubts": ["On PET-MAD 9 of 56 starts of Al(C2H5)3* broke up, so it may split where it reaches the slab, as most of those starts put it in a ready hole in the layer. Its state is only the lowest that stayed whole."]}, "run_times": ["a search for a fragment's layers with the learned potential PET-MAD (256 atoms): 5,318 s on 16 vCPUs (AMD EPYC).", "anneals by molecular dynamics, and relaxations with a learned potential, and not DFT (192 atoms): 163 s on one shared H100.", "relaxations with a learned potential, and not DFT (192 atoms): 3 s on one shared H100.", "rev-vdW-DF2 relaxation of a slab in our DFT code, 4 runs (192 atoms): 376 to 688 s each on 16 vCPUs (AMD EPYC).", "rev-vdW-DF2 single point on a slab in our DFT code, with a search for lower electronic states, 3 runs (192 atoms): 77 to 660 s each on 16 vCPUs (AMD EPYC).", "a search for a fragment's poses with the learned potential PET-MAD (134 atoms): 1,502 s on 16 vCPUs (AMD EPYC).", "a search for a step's saddles with the learned potential PET-MAD, 2 runs (134 to 214 atoms): 1,001 to 4,542 s each on 16 vCPUs (Intel Xeon).", "a search for a fragment's poses among spectators with the learned potential PET-MAD (214 atoms): 5,070 s on 16 vCPUs (Intel Xeon).", "rev-vdW-DF2 search for a saddle and its ends in our DFT code, with the learned potential PET-MAD choosing the steps (214 atoms): 1,654 s on 16 vCPUs (AMD EPYC).", "r²SCAN+rVV10 single point on a slab in our DFT code, with a search for lower electronic states (192 atoms): 382 s on 16 vCPUs (AMD EPYC).", "optB88-vdW single point on a slab in our DFT code, with a search for lower electronic states (192 atoms): 108 s on 16 vCPUs (AMD EPYC).", "RPBE single point on a slab in our DFT code, with a search for lower electronic states (192 atoms): 93 s on 16 vCPUs (AMD EPYC).", "rev-vdW-DF2 single point on a slab in our DFT code, with a search for lower electronic states (214 atoms): 252 s on 32 vCPUs (AMD EPYC).", "r²SCAN+rVV10 single point on a slab in our DFT code, with a search for lower electronic states (214 atoms): 184 s on 32 vCPUs (AMD EPYC).", "optB88-vdW single point on a slab in our DFT code, with a search for lower electronic states (214 atoms): 55 s on 32 vCPUs (AMD EPYC).", "RPBE single point on a slab in our DFT code, with a search for lower electronic states (214 atoms): 61 s on 32 vCPUs (Intel Xeon).", "rev-vdW-DF2 force constants of an adsorbate by finite differences in our DFT code, 4 runs (214 atoms): 1,017 to 1,769 s each on 16 vCPUs (AMD EPYC, Intel Xeon)."]}